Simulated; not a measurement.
{"formula": "Lu2MgGe2", "space_group": "P4/mbm", "property": "orbital make-up of the electronic states", "method": {"name": "r²SCAN, with Löwdin's projections of the states", "program": "our DFT code", "known_error": "In our tests on 61 crystals, our DFT code and VASP agreed within 0.05 eV on a centre and 1 point on a share nine times in ten, but another choice of orbitals often changes a share by 10 to 60% of itself, and typically moves a centre by 0.1 eV, or by 0.3 for an early metal's d and 0.7 for a metal's p."}, "notes": ["Our DFT code projects the states on free atoms' orbitals, made orthogonal by Löwdin's method, and our own script averages over energy, so counts and shares are approximate.", "A shell's centre is the mean energy of the middle 80% of its filled states, over all its element's atoms, and its marks are the means around their 10% and 90% points. Its count includes its share of the bonds, so a formally empty shell has one too.", "Energies are from the Fermi level, and states are counted down to −12 eV, or −17 for Lu 5d, Ge 4s and Ge 4p. A shell may have gaps between its marks, so its centre is a mean and needn't be a level. Weight in a distant band can pull a mark far out, and the centre too.", "Densities of states are of both spins, and are converged to about 5%, except beside narrow peaks and in dips. Those at the Fermi level are averaged over about 0.1 eV, so beside a steep edge they take in its tail.", "The rest of the states lies in shells that aren't named, such as most elements' outer s, or in no orbital, as between the atoms. Most metals' empty p shells aren't projected on, so their neighbours' counts and shares take in part of that weight.", "The d shell of Lu is wide enough to take in part of the neighbours' states, so its weight in the filled states and at the Fermi level can be too high.", "r²SCAN puts Lu's filled 4f levels too high, so their centre is too shallow.", "These states are calculated without spin–orbit coupling, which would split Lu 4f."], "structure": {"cell": {"a": 7.101, "c": 4.137}, "sites": [["Lu", "4g", 0.1773, 0.6773, 0], ["Mg", "2b", 0, 0, 0.5], ["Ge", "4h", 0.3753, 0.8753, 0.5]], "relaxed_in": "r²SCAN", "starting_structure": "a calculated one from the Materials Project"}, "values": {"filled_shells": {"Lu 5d": {"electrons_per_atom": 2.4, "centre_eV": -2.52, "lower_mark_eV": -7.9, "upper_mark_eV": -0.5}, "Lu 4f": {"electrons_per_atom": 14.0, "centre_eV": -5.14, "lower_mark_eV": -5.2, "upper_mark_eV": -5.1}, "Ge 4s": {"electrons_per_atom": 1.3, "centre_eV": -9.09, "lower_mark_eV": -10.8, "upper_mark_eV": -5.5}, "Ge 4p": {"electrons_per_atom": 3.2, "centre_eV": -3.0, "lower_mark_eV": -5.9, "upper_mark_eV": -1.1}}, "states_at_the_fermi_level_per_eV_per_atom": 0.24, "mean_states_per_eV_per_atom_in_ranges_from_the_fermi_level": {"−1.5 to 0 eV": 0.43, "−0.3 to 0 eV": 0.22, "0 to 0.3 eV": 0.24, "0 to 1.5 eV": 0.37}, "shares_at_the_fermi_level_percent": {"Lu 5d": 68, "Ge 4p": 21, "Ge 4s": 1, "the rest": 9}, "states_at_the_fermi_level_per_eV_per_atom_of_its_element": {"Lu 5d": 0.4, "Lu 4f": 0.001, "Ge 4s": 0.004, "Ge 4p": 0.13}}, "ground_state": {"method": "r²SCAN", "program": "our DFT code", "energy_above_hull_meV_per_atom": 0, "magnetic_order": "none"}, "notes_on_the_results": {"notes": ["Within 1.5 eV of the Fermi level the density of states, per eV and atom and averaged over about 0.1 eV, is highest (0.70) at the upper end of that range. Within 1.5 eV of the Fermi level it is lowest (0.22) at −0.20 eV."]}, "run_times": {"this_property": ["Our DFT code, r²SCAN single point with density of states (10 atoms, 225 k-points, 1,600-point k-mesh for the density of states): 24 s on 16 vCPUs (AMD EPYC)."]}}